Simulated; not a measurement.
{"formula": "Mg3CoAl3Ge2", "space_group": "P-62m", "property": "plasma frequency and Fermi velocity", "method": {"name": "r²SCAN", "program": "The DFT code and BoltzTraP2 26.3.1", "known_error": "In our tests on 28 metals, its plasma frequencies missed the measured ones by 13% in the median and were mostly too high, most of all in the magnets Fe and FeSn, at 1.7 and 2.6 times the measured."}, "notes": ["BoltzTraP2 interpolated the bands from 294 irreducible k-points. The sums over the Fermi surface are at 300 K, without spin–orbit coupling. The plasma frequency is Drude's, unscreened. All electrons are taken to have one mean free path λ, which isn't calculated. Correlations that make electrons heavier are left out.", "The remaining notes are on the crystal's structure and ground state.", "r²SCAN puts the magnetic metals Cr, Fe and Co too low in energy beside many of their compounds, so one that has been made can seem unstable, most of all where that element is among its competing phases."], "structure": {"cell": {"a": 6.944, "c": 3.594}, "sites": [["Mg", "3f", 0.3852, 0, 0], ["Co", "1a", 0, 0, 0], ["Al", "3g", 0.764, 0, 0.5], ["Ge", "2d", "1/3", "2/3", 0.5]], "relaxed_in": "r²SCAN", "starting_structure": "a calculated one from the Alexandria database"}, "values": {"plasma_frequency_eV": 4.69, "rms_fermi_velocity_1e5_m_per_s": 8.28, "resistivity_times_mean_free_path_1e-16_ohm_m2": 19.5, "lowest_plasma_frequency_eV": 2.79, "highest_plasma_frequency_eV": 7.11, "resistivity_times_mean_free_path_along_best_axis_1e-16_ohm_m2": 9.16, "resistivity_times_mean_free_path_along_worst_axis_1e-16_ohm_m2": 45.0}, "ground_state": {"method": "r²SCAN", "program": "dft", "energy_above_hull_meV_per_atom": 125, "magnetic_order": "none"}, "notes_on_the_results": {"notes": ["The plasma frequency is 2.79 eV in the ab plane and 7.11 along c, with a root mean square of 4.69. On their own k-mesh, these sums have 0.21 states per eV and atom at the Fermi level.", "The resistivity times λ is 45.0 × 10⁻¹⁶ Ω m² in the ab plane and 9.16 along c, with a harmonic mean of 19.5."]}, "run_times": {"this_property": ["r²SCAN single point with band energies (9 atoms, 396 k-points, bands at 56 k-points): 11 s on 4 vCPUs (AMD EPYC).", "r²SCAN single point with band energies, 4 runs (9 atoms, 396 k-points): from 9 s (bands at 294 k-points) to 22 s (bands at 320 k-points) on 16 vCPUs (Intel Xeon), summing to 60 s.", "BoltzTraP2, band interpolation and Boltzmann transport, 3 runs (9 atoms, 5 bands): from 7 s (56 irreducible k-points) to 8 s (294 irreducible k-points) on 4 vCPUs (AMD EPYC), summing to 23 s.", "Together these used 18 vCPU-minutes."]}}